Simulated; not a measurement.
{"formula": "Au", "space_group": "R-3m", "property": "orbital make-up of the electronic states", "method": {"name": "r²SCAN, with Löwdin's projections of the states", "program": "our DFT code", "known_error": "In our tests on 61 crystals, our DFT code and VASP agreed within 0.05 eV on a centre and 1 point on a share nine times in ten, but another choice of orbitals often changes a share by 10 to 60% of itself, and typically moves a centre by 0.1 eV, or by 0.3 for an early metal's d and 0.7 for a metal's p."}, "notes": ["Our DFT code projects the states on free atoms' orbitals, made orthogonal by Löwdin's method, and our own script averages over energy, so counts and shares are approximate.", "A shell's centre is the mean energy of the middle 80% of its filled states, over all its element's atoms, and its marks are the means around their 10% and 90% points. Its count includes its share of the bonds, so a formally empty shell has one too.", "Energies are from the Fermi level, and states are counted down to −12 eV. A shell may have gaps between its marks, so its centre is a mean and needn't be a level. Weight in a distant band can pull a mark far out, and the centre too.", "Densities of states are of both spins, and are converged to about 5%, except beside narrow peaks and in dips. Those at the Fermi level are averaged over about 0.1 eV, so beside a steep edge they take in its tail.", "These states are calculated without spin–orbit coupling, which would split Au 5d."], "caution": "Some of these results are doubtful; see the notes after them.", "values": {"filled_shells": {"Au 5d": {"electrons_per_atom": 9.8, "centre_eV": -4.24, "lower_mark_eV": -6.4, "upper_mark_eV": -2.2}}, "states_at_the_fermi_level_per_eV_per_atom": 0.29, "mean_states_per_eV_per_atom_in_ranges_from_the_fermi_level": {"−1.5 to 0 eV": 0.27, "−0.3 to 0 eV": 0.28, "0 to 0.3 eV": 0.28, "0 to 1.5 eV": 0.26}, "shares_at_the_fermi_level_percent": {"Au 5d": 30, "the rest": 70}, "states_at_the_fermi_level_per_eV_per_atom_of_its_element": {"Au 5d": 0.086}}, "structure": {"cell": {"a": 2.9, "c": 21.702}, "sites": [["Au", "3a", 0, 0, 0], ["Au", "6c", 0, 0, 0.2224]], "relaxed_in": "r²SCAN", "starting_structure": "a calculated one from the Open Quantum Materials Database"}, "ground_state": {"method": "r²SCAN", "program": "our DFT code", "energy_above_hull_meV_per_atom": 3, "magnetic_order": "none"}, "notes_on_the_results": {"notes": ["Within 1.5 eV of the Fermi level the density of states, per eV and atom and averaged over about 0.1 eV, is highest (0.29) at +0.05 eV. Within 1.5 eV of the Fermi level it is lowest (0.25) at +1.35 eV.", "The rest of the states lies in shells that aren't named, such as most elements' outer s, or in no orbital, as between the atoms. At the Fermi level it is so large that the named shells are a poor description. Most metals' empty p shells aren't projected on, so their neighbours' counts and shares take in part of that weight.", "The remaining notes are on the crystal's structure and ground state.", "r²SCAN puts another form of this element lower, and its energy above the hull is measured from that."]}, "run_times": {"this_property": ["Our DFT code, r²SCAN single point with density of states (3 atoms, 14×14×14 k-mesh, 26×26×26 k-mesh for the density of states): 11 s on 16 vCPUs (AMD EPYC)."]}}